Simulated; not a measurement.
{"formula": "La4Ge2As", "space_group": "I-42d", "property": "relaxed structure and formation energy", "method": {"name": "r²SCAN", "program": "dft", "known_error": "On alloys and other crystals with few anions or none in our tests, it missed measured formation enthalpies by 0.05 eV per atom and volumes by 1.5% on average. Its competing phases and elements may have used any of our builds. Put on one zero, their energies agreed within 0.13 meV per atom in nine of ten, but about one magnetic run in fifty ended in another state."}, "notes": ["A learned potential took the relaxation's first steps, and DFT finished it. No distortion of lower symmetry was looked for, except any that an order of spins or orbitals brings, so the crystal may be unstable against one.", "The hull is built from a list of measured and predicted phases of these elements, in the same method. Most of those were relaxed by a learned potential and then loosely by DFT, which in a few left the potential's cell as it was.", "The states at the Fermi level are averaged over about 0.1 eV.", "Our list of phases has no other structure of this formula, so none was compared."], "caution": "Some of these results are doubtful; see the notes after them.", "structure": {"cell": {"a": 9.344, "c": 9.33}, "sites": [["La", "16e", 0.0676, 0.1846, 0.3095], ["Ge", "8d", 0.3742, 0.25, 0.125], ["As", "4a", 0, 0, 0]], "relaxed_in": "r²SCAN", "before_relaxation": {"source": "a guess, made by putting other elements into another crystal's structure, and relaxing or resizing it with learned potentials", "space_group": "I-42d", "cell": {"a": 9.286, "c": 9.273}, "sites": [["La", "16e", 0.068, 0.1838, 0.3086], ["Ge", "8d", 0.3753, 0.25, 0.125], ["As", "4a", 0, 0, 0]]}}, "values": {"formation_energy_eV_per_atom": -1.163, "energy_above_hull_meV_per_atom": 14, "cohesive_energy_eV_per_atom": 4.93, "band_gap_eV": 0.0, "states_at_fermi_level_per_eV_per_atom": 0.87, "unenhanced_sommerfeld_coefficient_mJ_per_K2_per_mol_of_atoms": 2.04, "density_g_per_cm3": 6.33, "volume_Å3_per_atom": 29.09, "magnetic_order": "ferromagnetic", "kind_of_order_is_decided_in_this_method": false, "net_moment_μB_per_formula_unit": 0.6, "dimensions_of_bonding": 3, "is_polar": false, "nearest_neighbours_Å": {"La–As": 3.06, "La–Ge": 3.06}, "neighbours": {"La": "4 Ge at 3.06 to 3.42 Å, 2 As at 3.06 and 3.42 Å and 3 La (1 at 3.62, 1 at 3.65 and 1 at 3.67 Å)", "Ge": "8 La at 3.06 to 3.42 Å", "As": "8 La (4 at 3.06 and 4 at 3.42 Å)"}, "lowest_mixture_of_other_formulas": [{"formula": "La4Ge3", "space_group": "I-43d", "share_of_atoms": 0.556, "formation_energy_eV_per_atom": -0.974, "structure_is_by_analogy": true}, {"formula": "LaAs", "space_group": "Fm-3m", "share_of_atoms": 0.286, "formation_energy_eV_per_atom": -1.838, "structure_is_from": "the Materials Project"}, {"formula": "La7Ge3", "space_group": "P6_3mc", "share_of_atoms": 0.159, "formation_energy_eV_per_atom": -0.696, "structure_is_from": "Alexandria"}], "energy_above_that_mixture_meV_per_atom": 14}, "notes_on_the_results": {"notes": ["The formation energy is relative to double hcp La, diamond Ge and black As (not its usual form).", "The relaxed crystal is itself among the listed phases, one built by analogy with a form of La₄Ge₂Sb.", "The magnetic order is undecided, since the lowest states are too close to rank with confidence. DFT often gives a metal weak moments that the real one lacks, so this one's may not be real."]}, "run_times": {"relaxation_and_ground_state": ["The learned potential PET-MAD, first guess at the structure, which DFT may not use (14 atoms): 8 s on 4 vCPUs (AMD EPYC).", "r²SCAN single point, 4 runs (14 atoms): from 25 s (5×5×5 k-mesh, light settings) to 58 s (5×5×5 k-mesh, spin-polarised, light settings) on 4 vCPUs (AMD EPYC), summing to 2.7 min.", "r²SCAN single point, 6 runs (14 atoms, spin-polarised): from 17 s (5×5×5 k-mesh, light settings) to 52 s (6×6×6 k-mesh) on 16 vCPUs (AMD EPYC), summing to 2.8 min.", "r²SCAN relaxation (14 atoms, 5×5×5 k-mesh, spin-polarised, 5 steps): 55 s on 16 vCPUs (AMD EPYC).", "r²SCAN single point with band energies (14 atoms, 6×6×6 k-mesh, bands at 59 k-points, spin-polarised): 61 s on 16 vCPUs (AMD EPYC).", "Together these used 88 vCPU-minutes."]}}